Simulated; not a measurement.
{"formula": "PrNiSb2", "space_group": "P4/nmm", "property": "phonon-limited electrical resistivity", "method": {"name": "An attempt at harmonic phonons and their coupling to the electrons by linear response in r²SCAN, without spin–orbit coupling", "program": "our DFT code", "known_error": "In our tests, several metals that have been made had an imaginary phonon in PBEsol, and of the 48 that didn't, three had one in r²SCAN."}, "notes": ["The remaining notes are on the crystal's structure and ground state.", "Pr is calculated as trivalent, with its 4f electrons held in the core, so their moment and levels are left out. Its PAW file is pslibrary's, regenerated with an added f projector that was set by agreement with VASP.", "The ground state's values with spin–orbit coupling are our DFT code's without it, plus the changes that VASP finds in r²SCAN, since our DFT code can't add it with our PAW files that hold 4f electrons in the core."], "structure": {"origin_choice": 2, "cell": {"a": 4.397, "c": 9.921}, "sites": [["Pr", "2c", 0.25, 0.25, 0.2428], ["Ni", "2a", 0.75, 0.25, 0], ["Sb", "2b", 0.75, 0.25, 0.5], ["Sb", "2c", 0.25, 0.25, 0.8734]], "relaxed_in": "r²SCAN", "starting_structure": "a calculated one from the Materials Project"}, "values": {"resistivity_300K_microohm_cm": null}, "ground_state": {"method": "r²SCAN", "program": "our DFT code", "energy_above_hull_meV_per_atom": 44, "magnetic_order_without_4f_moments": "none"}, "notes_on_the_results": {"notes": ["No value is given. In r²SCAN it has an imaginary harmonic phonon, of 3.4i meV at q = (0.25, 0.25, 0.5) in the reciprocal axes of the cell that is given. The crystal may distort, or be held by its atoms' own motion, or the functional may be wrong. A mode this small can also come from too few k-points. In that phonon, Ni has 65% of the atoms' mean square displacement and Sb 33%. That displacement is 79% in the plane of a and b and 21% along c. Of the mean square motion between Ni and its nearest neighbours (Sb), 4% is along the bonds and the rest across them."]}, "run_times": {"this_property": ["Our DFT code, r²SCAN single point, 2 runs (8 atoms): 6 s (64 k-points) and 15 s (486 k-points) on 4 vCPUs (AMD EPYC).", "Our DFT code, r²SCAN relaxation (8 atoms, 196 k-points, 2 steps): 15 s on 4 vCPUs (Intel Xeon).", "Our DFT code, r²SCAN relaxation (8 atoms, 486 k-points, 4 steps): 7 s on 16 vCPUs (AMD EPYC).", "Our DFT code, r²SCAN DFPT electron–phonon coupling with its ground state, Boltzmann resistivity and Eliashberg equations, stopped early after an imaginary phonon (8 atoms, 216 k-points, 8-point q-mesh): 3.2 min on 60 vCPUs (Intel Xeon).", "Together these used 3.3 vCPU-hours."]}}